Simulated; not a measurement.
{"formula": "CdMoTeO6", "space_group": "P-42_1m", "property": "point defect", "of": {"defect": "Tm on Cd's site"}, "method": {"name": "HSE06 supercell at one k-point, with the atoms held where r²SCAN+rVV10 left them after a search in PBEsol, and corrected for its size, with the 4f electrons of Tm held in the core, as many as Tm³⁺ has", "program": "VASP 6.6.1, with our DFT code for the band gap and the permittivities, and pydefect 0.10.1 for the correction", "known_error": "This sort of defect wasn't checked systematically, but donors' levels deeper than 0.1 eV were 0.3 eV from measured ones on average, and anion vacancies' 0.5 eV; any level at which the 4f shell of Tm gains or loses an electron is missing, and so is any charge that needs one."}, "notes": ["Charges from +1 to −1 were calculated, in a supercell of 72 atoms whose images lie 10.5 Å apart. There, at one mean-value k-point, away from Γ, VASP relaxed ten defect structures with PBEsol, and then, with r²SCAN+rVV10, the best at each charge that the defect held. A relaxation stops, often at its first step in the second functional, once it is predicted to gain under 4 meV more in the first or 8 meV in the second, and that gain is counted. One that runs out of steps may have up to 50 meV left. The size correction (after Kumagai and Oba) uses a static permittivity of 8 to 31 by axis.", "Only the nearest neighbours are listed, so longer bonds may be left out.", "In such a compound of Mo, HSE06's gap may be too wide as well as too narrow, and the levels' depths err with it.", "The remaining notes are on the crystal's structure and ground state.", "In a wide-gap oxide of Ti, V, Nb, Ta, Mo or W, the gap in r²SCAN+rVV10 is typically 0 to 15% below the measured edge of absorption, by our tests."], "caution": "Some of these results are doubtful; see the notes after them.", "values": {"host_band_gap_eV": 4.32, "stable_charges": null, "transition_levels": [{"charges": "+1/0", "above_valence_band_eV": null, "below_conduction_band_eV": null}]}, "structure": {"cell": {"a": 5.261, "c": 8.991}, "sites": [["Cd", "2a", 0, 0, 0], ["Mo", "2c", 0, 0.5, 0.3155], ["Te", "2c", 0, 0.5, 0.7383], ["O", "4e", 0.1821, 0.6821, 0.4321], ["O", "4e", 0.2823, 0.7823, 0.7869], ["O", "4e", 0.306, 0.806, 0.1258]], "relaxed_in": "r²SCAN+rVV10", "starting_structure": "a measured one from the Crystallography Open Database"}, "ground_state": {"method": "r²SCAN+rVV10", "program": "our DFT code", "energy_above_hull_meV_per_atom": 9, "magnetic_order": "none"}, "notes_on_the_results": {"notes": ["VASP then ran HSE06 on two of the defect's structures and on the perfect cell, with the atoms held. Those are the states that were stable in r²SCAN or might become so, and the hybrid hasn't tested any other charge. The valence-band top is the perfect cell's highest level, moved by r²SCAN's step from its k-point to the true top, and the gap of 4.3 eV is HSE06's by our DFT code. These values leave out spin–orbit coupling, which narrows the ground state's gap by 0.03 eV.", "The study in r²SCAN has these doubts. An electron traps itself beside it by 0.81 eV, and in the perfect crystal by 0.66 eV, so the defect hardly binds it, and the energy and levels at a charge of 0 aren't counted. The hybrid ran only on its structures, so a level beside a charge of 0 isn't settled here either.", "As the Fermi level rises through the gap, the defect's charge seems to go from +1 to 0. (+1/0) isn't settled: at a charge of 0, the study in r²SCAN, with self-interaction taken out, traps its electron, and the hybrid binds it less than that study does, and by under 0.6 eV if at all, on a structure from that study. It isn't known whether the defect can turn negative.", "Counting from the valence-band top, the study from r²SCAN+rVV10's energies, in the same gap, has (+1/0) at 3.51 eV. That study's energy at a charge of 0 isn't plain r²SCAN's, whose self-interaction tends to spread a carrier. The trapped electron's energy is taken from its orbital, as calculated in the same structure without that carrier. Not all of that study's levels are settled.", "At a charge of +1, it has 8 O at 2.20 to 2.52 Å, where Cd had 8 O at 2.22 to 2.68 Å.", "With self-interaction taken out, the study in r²SCAN traps an electron 0.81 eV from the conduction-band bottom, at a charge of 0. Methods can differ by half an eV or more on such a carrier, even on one structure.", "The 4f electrons of Tm are held in the core, so any band edge, level or trapping that they would bring is left out. At a charge of −1 the extra electrons spread widely from each of the search's usual starting structures that settled in PBEsol, whose conduction band lies too low. So four distorted starting structures were relaxed again at a k-point where that band lies 0.27 eV higher. None gave a settled structure with those electrons localised in the gap. A DX centre isn't ruled out.", "These further numbers aren't settled. A state at a charge of 0 isn't counted, since a carrier is bound less than in r²SCAN with its self-interaction taken out. If it is counted, then by HSE06's own states, at +1 and 0, (+1/0) lies 0.38 eV below the conduction-band bottom.", "No starting structure put a second electron into the first one's distortion, so a state with two may lie lower than any here, which would deepen its level or add one."]}, "run_times": {"this_property": ["Our DFT code, r²SCAN single point, 2 runs (18 atoms): 18 s (36 k-points) and 24 s (150 k-points) on 4 vCPUs (AMD EPYC).", "Our DFT code, r²SCAN single point with band energies, 3 runs (18 atoms, 36 k-points): from 20 s (bands at 29 k-points) to 32 s (bands at 45 k-points) on 4 vCPUs (AMD EPYC), summing to 72 s.", "Our DFT code, HSE06 single point with band energies (18 atoms, 32 k-points, bands at 3 k-points): 69 s on 16 vCPUs (AMD EPYC).", "Our DFT code, r²SCAN single point with band energies (18 atoms, 72 k-points, bands at 4 k-points): 15 s on 4 vCPUs (AMD EPYC).", "Our DFT code, r²SCAN DFPT Γ-point phonons, permittivity and Born charges with their ground state (18 atoms, 36 k-points, further k-points of its own for the field's response): 37 s on 16 vCPUs (AMD EPYC).", "pydefect, finite-size charge corrections, 15 runs: 2 to 3 s each on 4 vCPUs, summing to 34 s.", "Its runs, timed or not, include those on the perfect crystal, and the semilocal search for the defect's structures."]}}